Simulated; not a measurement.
{"formula": "BaSrCu4", "space_group": "Immm", "property": "relaxed structure and formation energy", "method": {"name": "r²SCAN", "program": "dft", "known_error": "On alloys and other crystals with few anions or none in our tests, it missed measured formation enthalpies by 0.05 eV per atom and volumes by 1.5% on average. Its competing phases and elements may have used any of our builds. Put on one zero, their energies agreed within 0.13 meV per atom in nine of ten, but about one magnetic run in fifty ended in another state."}, "notes": ["A learned potential took the relaxation's first steps, and DFT finished it. No distortion of lower symmetry was looked for, except any that an order of spins or orbitals brings, so the crystal may be unstable against one.", "The hull is built from a list of measured and predicted phases of these elements, in the same method. Most of those were relaxed by a learned potential and then loosely by DFT, which in a few left the potential's cell as it was.", "In our tests the cohesive energies of 22 transition metals missed by 0.4 eV per atom on average, and a compound carries its elements' errors in proportion.", "The states at the Fermi level are averaged over about 0.1 eV.", "The formation energy is relative to bcc Ba, fcc Sr (ferromagnetic in r²SCAN, unlike the real metal; the moments lower that metal by about 8 meV per Sr atom) and fcc Cu.", "Our list of phases has no other structure of this formula, so none was compared."], "values": {"formation_energy_eV_per_atom": -0.007, "energy_above_hull_meV_per_atom": 47, "cohesive_energy_eV_per_atom": 3.24, "band_gap_eV": 0.0, "states_at_fermi_level_per_eV_per_atom": 0.38, "unenhanced_sommerfeld_coefficient_mJ_per_K2_per_mol_of_atoms": 0.88, "density_g_per_cm3": 5.7, "volume_Å3_per_atom": 23.26, "magnetic_order": "none", "dimensions_of_bonding": 3, "is_polar": false, "nearest_neighbours_Å": {"Cu–Cu": 2.48, "Sr–Cu": 3.28, "Ba–Cu": 3.29}, "neighbours": {"Ba": "12 Cu (4 at 3.29 and 8 at 3.33 Å)", "Sr": "12 Cu (8 at 3.28 and 4 at 3.33 Å)", "Cu": "3 Cu at 2.48 Å, 3 Sr (2 at 3.28 and 1 at 3.33 Å) and 3 Ba (1 at 3.29 and 2 at 3.33 Å)"}, "lowest_mixture_of_other_formulas": [{"formula": "SrCu3", "space_group": "R-3m", "share_of_atoms": 0.667, "formation_energy_eV_per_atom": -0.062, "structure_is_from": "OQMD"}, {"formula": "BaCu", "space_group": "P6_3/mmc", "share_of_atoms": 0.333, "formation_energy_eV_per_atom": -0.039, "structure_is_from": "the Materials Project"}], "energy_above_that_mixture_meV_per_atom": 47}, "structure": {"cell": {"a": 4.285, "b": 7.434, "c": 8.764}, "sites": [["Ba", "2a", 0, 0, 0], ["Sr", "2c", 0.5, 0.5, 0], ["Cu", "8l", 0, 0.3335, 0.2462]], "relaxed_in": "r²SCAN", "before_relaxation": {"source": "a calculated one from the Alexandria database", "space_group": "Immm", "cell": {"a": 4.356, "b": 7.56, "c": 8.702}, "sites": [["Ba", "2a", 0, 0, 0], ["Sr", "2c", 0.5, 0.5, 0], ["Cu", "8l", 0, 0.3335, 0.2461]]}}, "notes_on_the_results": {"notes": ["The relaxed crystal is itself among the listed phases, one from Alexandria.", "No lower state came from starting with parallel spins."]}, "run_times": {"relaxation_and_ground_state": ["The learned potential PET-MAD, first guess at the structure, which DFT may not use (6 atoms): 13 s on 4 vCPUs (AMD EPYC).", "r²SCAN single point, 5 runs (6 atoms): from 11 s (81 k-points, spin-polarised) to 23 s (720 k-points) on 4 vCPUs (AMD EPYC), summing to 74 s.", "r²SCAN relaxation (6 atoms, 288 k-points, 5 steps): 23 s on 4 vCPUs (AMD EPYC).", "r²SCAN single point with band energies (6 atoms, 360 k-points, bands at 286 k-points): 10 s on 16 vCPUs (AMD EPYC).", "Together these used 10 vCPU-minutes."]}}